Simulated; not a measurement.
{"formula": "BaHf(PO4)2", "space_group": "P-3m1", "property": "point defect", "of": {"defect": "Co on Hf's site"}, "method": {"name": "r²SCAN supercell at one k-point, searched from several starting structures in PBEsol, corrected for its size, and set against HSE06's band edges", "program": "VASP 6.6.1, with our DFT code for the band edges and the permittivity, and pydefect 0.10.1 for the correction", "known_error": "Twenty-nine levels of Ti to Cu, nearly all in tetrahedral semiconductors, were 0.2 eV from measured ones on average, but both in gaps of over 3.5 eV were 0.8 too high; formation energies were 0.5 eV off for Schottky and Frenkel pairs, nearly all in halides, and a like calculation of neutral oxygen vacancies was 0.8 eV off."}, "notes": ["Charges from +3 to −3 were calculated, in a supercell of 96 atoms whose images lie 10.5 Å apart. There, at one mean-value k-point, away from Γ, VASP relaxed 36 defect structures with PBEsol, and then, with r²SCAN, the best at each charge that the defect held. A relaxation stops, often at its first step in the second functional, once it is predicted to gain under 4 meV more in the first or 8 meV in the second, and that gain is counted. One that runs out of steps may have up to 50 meV left. The size correction (after Kumagai and Oba) uses a static permittivity of 8.9 to 13.9 by axis.", "The band edges are HSE06's, by our DFT code, 6.3 eV apart. Aligned by the mean electrostatic potential, HSE06's valence-band top lies 0.80 eV below r²SCAN's, and its conduction-band bottom 0.38 eV above r²SCAN's, whose gap is 5.08 eV with the supercell's settings. These values leave out spin–orbit coupling, which narrows the ground state's gap by 0.02 eV. Unless it is said below, a deep level stays put while those edges move, so its depth changes by that edge's shift.", "Only the nearest neighbours are listed, so longer bonds may be left out.", "The remaining notes are on the crystal's structure and ground state.", "The gap in r²SCAN is typically 20 to 30% too narrow, by our tests."], "caution": "Some of these results are doubtful; see the notes after them.", "values": {"stable_charges": null, "transition_levels": null}, "structure": {"cell": {"a": 5.263, "c": 7.517}, "sites": [["Ba", "1a", 0, 0, 0], ["Hf", "1b", 0, 0, 0.5], ["P", "2d", "1/3", "2/3", 0.256], ["O", "2d", "1/3", "2/3", 0.0559], ["O", "6i", 0.1752, 0.8248, 0.3292]], "relaxed_in": "r²SCAN", "starting_structure": "a calculated one from the Materials Cloud three-dimensional crystals database, as copied in the data set Massive Atomic Diversity"}, "ground_state": {"method": "r²SCAN", "program": "our DFT code", "energy_above_hull_meV_per_atom": 8, "magnetic_order": "none"}, "notes_on_the_results": {"notes": ["The defect's levels aren't settled, since at a charge of +3, +1 and −3 a run didn't finish or didn't settle.", "The study goes on without counting those runs of the defect, so none of the numbers below is settled. Started from the distortion around one of the defect's states, the perfect supercell falls by 0.18 eV in PBEsol, and each state's energy may hold a gain of that kind. As the Fermi level rises through the gap, the defect's charge goes from +1 to 0, then −1, then −2. (+1/0) lies 0.41 eV above the valence-band top and 5.85 eV below the conduction-band bottom. (0/−1) lies 1.46 eV above the valence-band top and 4.80 eV below the conduction-band bottom. (−1/−2) lies 2.96 eV above the valence-band top and 3.30 eV below the conduction-band bottom.", "At a charge of −1, with four unpaired electrons and 81% of the atoms' spin on one Co, it has 6 O at 1.97 to 2.01 Å, where Hf had 6 O at 2.05 Å. At a charge of −2, with three unpaired electrons and 93% of the atoms' spin on one Co, it has 6 O at 2.06 to 2.12 Å, where Hf had 6 O at 2.05 Å. At a charge of 0, with five unpaired electrons and 67% of the atoms' spin on one Co, it has 6 O at 1.92 to 2.05 Å, where Hf had 6 O at 2.05 Å. At a charge of +1, with two unpaired electrons and 53% of the atoms' spin on one Co, it has 6 O at 1.86 to 1.96 Å, where Hf had 6 O at 2.05 Å.", "Formation energy, not settled: 0.85 eV with the Fermi level in mid-gap (2.28 eV at the valence-band top and −5.41 eV at the conduction-band bottom), under the conditions of growth that favour the defect most, with chemical potentials, counted from the elements at 0 K, of −1.72 eV for Co and −9.86 eV for Hf, in equilibrium with O₂ gas at 1000 K and 1 bar, solid BaHf₄(PO₄)₆ (structure by analogy), solid Co₃O₄ from the Materials Project and solid Ba₂P₂O₇ from the Materials Project. Where the energy is below zero, the defect would form until it had moved the Fermi level.", "At a charge of −1 the defect can capture an electron from the conduction-band bottom, which frees 3.30 eV. Its luminescence isn't settled, since its levels aren't, so these numbers are only for information. The atoms then move, by 6.9 amu^½ Å in mass-weighted distance, and give 0.99 eV to phonons, so the emission peaks at 2.31 eV. Of that relaxation, 0.37 eV is the correction for the cell's size, mostly for the ions' polarisation beyond it. The motion and its forces are only those within the cell. By the forces that set off that motion, the phonons' mean energy is 93 meV, and so the Huang–Rhys factor is 11. That makes the band 0.71 eV wide at half its height in the cold, and 0.73 eV at 300 K. The two states' parabolas cross 1.3 eV up, which is the classical barrier to capture without light. Any error in HSE06's gap passes into these energies.", "At a charge of +3, +1 and −3 at least one starting structure didn't settle, or rearranged the whole cell, and is left out. Where Co has a partly filled d or f shell, its levels are less sure, since r²SCAN misplaces such a shell. (+1/0) lies inside r²SCAN's own valence band, and is in the gap only if it really stays put while that edge moves to HSE06's.", "The remaining notes are on the crystal's structure and ground state.", "The crystal lies 8 meV per atom above another structure of this formula, one from the Materials Project in space group C2/m."]}, "run_times": {"this_property": ["Our DFT code, r²SCAN single point (12 atoms, 75 k-points): 4 s on 4 vCPUs (AMD EPYC).", "Our DFT code, HSE06 single point with band energies (12 atoms, 36 k-points, bands at 1 k-point): 23 s on 16 vCPUs (AMD EPYC).", "Our DFT code, r²SCAN single point with band energies (12 atoms, 144 k-points, bands at 4 k-points): 5 s on 4 vCPUs (AMD EPYC).", "Our DFT code, r²SCAN DFPT Γ-point phonons, permittivity and Born charges with their ground state (12 atoms, 75 k-points, further k-points of its own for the field's response): 17 s on 16 vCPUs (AMD EPYC).", "pydefect, finite-size charge corrections, 32 runs: 2 to 3 s each on 4 vCPUs, summing to 79 s.", "Its runs, timed or not, include those on the perfect crystal, and any on an element, but not those behind its hull of competing phases."]}}